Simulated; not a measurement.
{"molecule": "CuH(dmap)", "what": "The cross section and rate for the ionisation of (1-dimethylamino-2-propoxo)hydridocopper by electrons, with its polarisability, in the gas", "formula": "C5H13CuNO", "ligands": {"dmap": "1-dimethylamino-2-propoxo"}, "about": "Each species is calculated as one molecule in vacuum, in its lowest form found. Molecules are chosen to fill series, and some have never been made.", "series": ["The ions of Cu(dmap)X, in the gas", "The ions of CuHX, in the gas", "The ions of CuH₂₋ₙ(dmap)ₙ, in the gas"], "method": {"structure": "The lowest form found of the neutral, a doublet, from starts that the learned potential OrbMol-v2 proposed. It was relaxed in ωB97X-D3(BJ), in PySCF.", "cross_section": "The binary-encounter-Bethe (BEB) model of Kim and Rudd (Phys. Rev. A 50, 3954), a formula with no fitted constant, on the binding and kinetic energies of Hartree–Fock orbitals from PySCF 2.15.1. Those are in def2-TZVP. The level with the largest share (92%) of the orbital that ωB97X-D3(BJ)'s ion lacks is moved to ωB97M-V's vertical ionisation energy, as is any that lies above that, and the others keep Hartree–Fock's energies, which are often too deep. The rates depend strongly on those levels, so they're rougher than the peak. It's the total over all the ions that a collision gives, but leaves out excitation followed by autoionisation. Orbitals of like energies are listed together. Atoms beyond Ne have that basis uncontracted, and SBKJC core potentials, after Huo and Kim (Chem. Phys. Lett. 319, 576). Ionisation from those cores is left out.", "on_G₀W₀'s_levels": "The same sum, on ωB97X-D3(BJ)'s orbitals in that basis, with their binding energies from PySCF's G₀W₀ (density-fitted, by analytic continuation), and with no level moved. Each estimates a band of the photoelectron spectrum, without spin–orbit coupling, though beyond about 20 eV a real band often breaks up into satellites. Levels that DFT puts deeper than 40 eV only keep DFT's energies, and are marked so. A level's make-up is Löwdin's, in the free atoms' orbitals. Each spin has levels of its own, which only roughly stand for the ion's multiplets.", "dipole_and_polarisability": "ωB97M-V without its VV10 term, in PySCF, with all electrons in x2c-TZVPPall and diffuse functions. The polarisability is the electronic part alone, from the dipole in small static fields."}, "checks_against_measurements": ["On 1 measured peak cross section of a transition metal's compound, BEB on Hartree–Fock's levels is off by 0.30 Å² (2.0%), but that is too few to judge. BEB on G₀W₀'s levels is off by 9.7%.", "The rates, and the cross sections away from the peak, aren't checked.", "On 23 measured first photoelectron bands of transition metals' compounds (mostly closed shells), G₀W₀ is off by a mean of 0.25 eV (2.6%) and at most 0.7 eV, which passes the limit of 5% that was set beforehand. Their deeper levels aren't checked.", "On 16 measured polarisabilities (of hydrides, halides, three metallocenes and OsO4), ωB97M-V is off by a mean of 0.31 Å³ (3.6%), which passes the limit of 6% that was set beforehand, as do its trends. It had no case like this one, so this counts as unchecked."], "vertical_ionisation_energy_eV": {"ωB97M-V": 8.41, "PBE0-D3(BJ)": 8.21, "r²SCAN-D4": 7.99, "B2GP-PLYP-D3(BJ)": 8.59}, "Hartree–Fock_orbitals_[binding_eV,kinetic_eV,electrons]": [[10.1, 36.1, 1], [10.4, 56.0, 2, "moved to the ionisation energy"], [10.6, 40.4, 1], [10.8, 61.5, 1], [11.5, 50.7, 1], [12.0, 41.6, 2], [13.5, 39.0, 3], [13.7, 39.3, 1], [14.0, 45.8, 2], [14.4, 34.5, 2], [14.8, 31.6, 2], [15.3, 35.5, 2], [15.6, 30.2, 2], [15.7, 41.1, 1], [15.8, 55.3, 1], [16.6, 83.1, 1], [16.7, 44.8, 1], [16.9, 169.0, 1], [17.3, 214.7, 1], [17.4, 64.9, 1], [17.8, 179.3, 1], [17.9, 126.0, 1], [18.1, 70.4, 1], [18.2, 103.8, 1], [18.3, 140.1, 1], [18.8, 83.1, 1], [18.8, 249.2, 1], [19.2, 191.4, 3], [19.7, 229.7, 1], [20.6, 128.6, 1], [21.1, 42.8, 1], [21.8, 164.5, 1], [23.0, 39.8, 1], [23.1, 46.8, 1], [25.8, 37.3, 2], [26.7, 36.9, 2], [27.7, 42.3, 2], [34.1, 57.4, 2], [35.1, 56.3, 2], [94.2, 138.2, 2], [96.5, 138.3, 2], [99.1, 139.6, 2], [144.1, 72.5, 1], [147.1, 73.0, 1], [306.3, 436.0, 10], [424.6, 601.9, 2], [557.2, 794.5, 2]], "BEB_cross_section_Å²": {"10 eV": 0.22, "12 eV": 0.74, "15 eV": 2.11, "20 eV": 5.67, "30 eV": 11.4, "50 eV": 16.8, "70 eV": 18.5, "100 eV": 18.6, "200 eV": 15.6, "500 eV": 9.73, "1000 eV": 6.07}, "its_peak": {"eV": 86, "Å²": 18.7}, "BEB_rate_coefficient_for_Maxwellian_electrons_m³_per_s": {"kT = 2 eV": {"value": 4.3e-16, "with_the_methods'_highest_and_lowest_ionisation_energies": [4.1e-16, 5.1e-16]}, "kT = 3 eV": {"value": 3.3e-15, "with_the_methods'_highest_and_lowest_ionisation_energies": [3.2e-15, 3.6e-15]}, "kT = 5 eV": {"value": 2.1e-14, "with_the_methods'_highest_and_lowest_ionisation_energies": [2.1e-14, 2.2e-14]}, "kT = 10 eV": {"value": 1.2e-13, "with_the_methods'_highest_and_lowest_ionisation_energies": [1.1e-13, 1.2e-13]}}, "on_G₀W₀'s_levels": {"G₀W₀_levels_[binding_eV,kinetic_eV,electrons,make-up]": [[8.8, 78.6, 3, "55% O 2p"], [9.1, 47.5, 1, "53% O 2p, 29% H 1s"], [9.5, 46.1, 1, "48% O 2p, 31% H 1s"], [10.3, 92.5, 1, "28% N 2p, 24% H 1s"], [10.8, 80.9, 1, "29% H 1s, 25% N 2p"], [10.8, 107.8, 1, "32% Cu 3d, 24% H 1s"], [11.3, 256.0, 1, "95% Cu 3d"], [11.4, 197.1, 1, "70% Cu 3d"], [11.8, 164.5, 1, "50% Cu 3d, 20% O 2p"], [11.9, 126.6, 1, "40% Cu 3d, 32% C 2p"], [12.0, 248.4, 1, "91% Cu 3d"], [12.1, 146.8, 1, "48% Cu 3d, 30% C 2p"], [12.3, 74.4, 1, "45% C 2p, 30% H 1s"], [12.3, 163.7, 1, "57% Cu 3d"], [12.5, 114.7, 1, "41% C 2p, 32% Cu 3d"], [12.6, 162.1, 1, "56% Cu 3d"], [12.6, 199.2, 1, "71% Cu 3d"], [12.8, 75.9, 1, "39% C 2p, 26% H 1s"], [13.3, 83.2, 3, "41% C 2p, 22% H 1s"], [13.5, 50.9, 1, "52% C 2p, 25% H 1s"], [13.6, 133.2, 1, "43% Cu 3d, 29% C 2p"], [14.0, 33.3, 2, "55% C 2p, 36% H 1s"], [14.4, 40.4, 1, "55% C 2p, 27% H 1s"], [14.4, 47.3, 1, "54% C 2p, 26% H 1s"], [14.8, 31.0, 1, "58% C 2p, 34% H 1s"], [14.8, 39.3, 2, "55% C 2p, 29% H 1s"], [14.8, 97.8, 1, "36% C 2p, 29% Cu 3d"], [15.7, 39.7, 1, "49% C 2p, 21% H 1s"], [15.7, 47.4, 1, "46% C 2p, 20% H 1s"], [16.4, 38.7, 1, "45% C 2p, 20% N 2p"], [16.4, 44.6, 1, "43% C 2p"], [17.1, 32.8, 3, "49% C 2p, 21% N 2p"], [17.2, 29.0, 1, "50% C 2p, 22% N 2p"], [18.9, 41.3, 2, "32% C 2p, 25% H 1s"], [20.7, 40.5, 2, "32% H 1s, 28% C 2s"], [22.9, 38.3, 2, "45% C 2s, 27% H 1s"], [23.8, 38.0, 2, "46% C 2s, 30% H 1s"], [24.2, 44.0, 2, "45% C 2s"], [28.9, 64.2, 2, "46% O 2s"], [29.8, 49.6, 2, "34% N 2s, 26% C 2s"], [80.7, 137.7, 5, "100% Cu 3p", "DFT's"], [82.1, 138.6, 1, "100% Cu 3p", "DFT's"], [124.8, 72.3, 2, "99% Cu 3s", "DFT's"], [280.3, 435.5, 10, "99% C 1s", "DFT's"], [393.9, 601.4, 2, "100% N 1s", "DFT's"], [521.1, 793.9, 2, "100% O 1s", "DFT's"]], "BEB_cross_section_Å²": {"10 eV": 0.251, "12 eV": 0.927, "15 eV": 2.62, "20 eV": 6.57, "30 eV": 12.9, "50 eV": 18.9, "70 eV": 20.8, "100 eV": 21.0, "200 eV": 17.9, "500 eV": 11.3, "1000 eV": 7.09}, "its_peak": {"eV": 88, "Å²": 21.1}, "BEB_rate_coefficient_for_Maxwellian_electrons_m³_per_s": {"kT = 2 eV": 5.1e-16, "kT = 3 eV": 3.9e-15, "kT = 5 eV": 2.5e-14, "kT = 10 eV": 1.3e-13}, "agreement": "Its first level, at 8.75 eV, is 4% above ωB97M-V's vertical ionisation energy. Its peak is 13% above that on Hartree–Fock's levels, and its rate at kT = 3 eV is 18% above theirs."}, "in_ωB97M-V": {"dipole_moment_D": 4.46, "mean_polarisability_Å³": 15.6}, "atoms_in_ωB97X-D3(BJ)_Å": "Cu 0.000 0.000 0.000; H -0.682 0.840 1.065; O 0.471 -1.151 -1.343; C 1.828 -1.159 -1.665; C 2.040 -1.446 -3.150; C 2.434 0.198 -1.283; N 1.958 0.596 0.064; C 2.132 2.033 0.304; C 2.601 -0.186 1.130; H 2.362 -1.951 -1.094; H 1.536 -0.678 -3.758; H 1.600 -2.422 -3.402; H 3.111 -1.466 -3.414; H 3.541 0.206 -1.317; H 2.060 0.955 -1.991; H 3.202 2.309 0.273; H 1.592 2.603 -0.464; H 1.716 2.291 1.286; H 3.690 0.004 1.152; H 2.164 0.096 2.098; H 2.428 -1.257 0.964", "run_times": ["ωB97X-D3(BJ) relaxations of a neutral species, with its vibrations, and its single points in four functionals and with spin–orbit coupling, and its ions at that structure, its Hartree–Fock orbitals and its dipole in small fields, in PySCF (21 atoms): 1,614 s on 8 vCPUs (AMD EPYC).", "ωB97X-D3(BJ) single points of a neutral and its cation, with the neutral's Hartree–Fock orbitals and G0W0 levels, in PySCF (21 atoms): 485 s on 8 vCPUs (AMD EPYC)."]}